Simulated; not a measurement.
{"formula": "ScMnFeSi2", "space_group": "I-4m2", "property": "optical response and colour of a metal", "method": {"name": "r²SCAN", "program": "dft", "known_error": "In our tests on 21 metals, its reflectance near 633 nm missed the measured one by 4 percentage points in the median, but by 19 to 28 in copper, TiN and AuAl₂, and in an earlier test by 38 in VN."}, "notes": ["The spectrum is that of independent particles, without local fields or spin–orbit coupling. The free electrons' damping isn't calculated, but taken as 0.1 eV. The transitions between bands are smeared by 0.1 eV, and their lifetimes, which would smooth peaks and dips, are left out.", "A reflectance is a flat surface's at normal incidence, and the colour is that of its mirror reflection in daylight. They and ε are means over polarisations. The film is free-standing and has that mean ε, and the sunlight is AM1.5G. The sphere is far smaller than the wavelength, and a value for a range is a mean over photon energy.", "These are the figures of the magnetic order that is given, and can change much with that order. The plasma energy and colour can be far off if the moments are false.", "The lowest plasmon is taken as the first energy at which ε₁ rises through zero with an ε₂ under 2, or under 5 if that zero is sharp. The strongest peak of energy loss can lie far higher. Over 8 eV ε₁ often grazes zero, so the plasmon can be many eV wide, and another zero could have counted. Its energy hasn't been tested against measurement.", "The remaining notes are on the crystal's structure and ground state.", "r²SCAN puts the magnetic metals Cr, Fe and Co too low in energy beside many of their compounds, so one that has been made can seem unstable, most of all where that element is among its competing phases.", "r²SCAN can give a metal moments that are too large, or that the real one lacks, and can choose the wrong order."], "values": {"unscreened_plasma_energy_of_free_electrons_eV": 3.62, "least_unscreened_plasma_energy_over_polarisations_eV": 3.16, "polarisation_of_plasmon_and_onset": "along c", "lowest_plasmon_eV": 18.37, "interband_onset_eV": null, "reflectance_percent": {"450 nm": 46, "550 nm": 49, "633 nm": 52, "650 nm": 53}, "permittivity_at_633_nm": {"ε1": -0.22, "ε2": 18}, "interband_ε2": {"0.5 eV": 35, "0.75 eV": 41, "1 eV": 37, "1.25 eV": 28, "1.5 eV": 24, "2 eV": 17, "3 eV": 12, "5 eV": 9.5}, "plasmonic_quality_−ε1/ε2_at_633_nm": 0.01, "colour_CIELAB": {"L*": 75, "a*": 1, "b*": 3, "C*": 4}, "sunlight_absorbed_by_an_opaque_piece_percent": 45, "daylight_through_a_10_nm_film_percent": 28, "width_of_hyperbolic_range_eV": 0.0, "absorption_of_a_small_sphere_in_water_um2_per_um3": {"400 to 700 nm": 17, "700 to 1350 nm": 5.3}, "mean_interband_ε2_from_800_to_2500_nm": 34}, "structure": {"cell": {"a": 3.71, "c": 10.416}, "sites": [["Sc", "2a", 0, 0, 0], ["Mn", "2c", 0, 0.5, 0.25], ["Fe", "2d", 0, 0.5, 0.75], ["Si", "4e", 0, 0, 0.3889]], "relaxed_in": "r²SCAN", "starting_structure": "a calculated one from the Alexandria database"}, "ground_state": {"method": "r²SCAN", "program": "dft", "energy_above_hull_meV_per_atom": 3, "magnetic_order": "ferromagnetic"}, "notes_on_the_results": {"notes": ["The free electrons' plasma energy is 3.62 eV (3.2 across c and 4.4 along c). The plasmon is given for light polarised along c, where the crystal conducts best. That polarisation's ε₁ first rises through zero at 2.41 eV, but with an ε₂ of 12 that is too damped to count as a plasmon. The lowest zero that is sharp, or has little loss, is the plasmon at 18.37 eV.", "Up to 8 eV, the mean ε₂ of the transitions between bands has a local peak of 41 at 0.8 eV. For light polarised along c, the ε₂ of the transitions between bands is already over 1 at 0.3 eV, the lowest energy that is looked at, so no onset is given. A clear window, in which it stays under 1 just above the plasmon, is looked for only where the plasmon lies under 5 eV.", "At 633 nm, by axis, ε is 1.2 + 19i across c and −3.1 + 15i along c.", "The absorption of a small sphere of it in water has no strong, clear peak between 0.5 and 5 eV, but rises to 48 μm² per μm³ by 5 eV. The sphere's plasmon needs ε₁ near −3.5 and a small ε₂.", "From 0.49 eV to 2.40 eV, ε₁ is negative for one polarisation and positive for another, and that is the widest of several such stretches. But to count as hyperbolic it has to be larger in size than ε₂ in both, and no such range is 0.05 eV wide. Within that stretch it comes nearest at 0.59 eV, where ε is 13 + 35i across c and −23 + 62i along c."]}, "run_times": {"this_property": ["r²SCAN single point with independent-particle optics (5 atoms, 1,568 k-points, 784-point k-mesh for the optics, 66 bands, k·p interpolation between the k-points, spin-polarised): 91 s on 4 vCPUs (AMD EPYC)."]}}